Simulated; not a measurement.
{"formula": "La3AgGa2", "space_group": "P4/mmm", "property": "optical response and colour of a metal", "method": {"name": "r²SCAN", "program": "dft", "known_error": "In our tests on 21 metals, its reflectance near 633 nm missed the measured one by 4 percentage points in the median, but by 19 to 28 in copper, TiN and AuAl₂, and in an earlier test by 38 in VN."}, "notes": ["The spectrum is that of independent particles, without local fields or spin–orbit coupling. The free electrons' damping isn't calculated, but taken as 0.1 eV. The transitions between bands are smeared by 0.1 eV, and their lifetimes, which would smooth peaks and dips, are left out.", "A reflectance is a flat surface's at normal incidence, and the colour is that of its mirror reflection in daylight. They and ε are means over polarisations. The film is free-standing and has that mean ε, and the sunlight is AM1.5G. The sphere is far smaller than the wavelength, and a value for a range is a mean over photon energy.", "r²SCAN misplaces the f levels of La, so the transitions from or to them are unreliable.", "The lowest plasmon is taken as the first energy at which ε₁ rises through zero with an ε₂ under 2, or under 5 if that zero is sharp. The strongest peak of energy loss can lie far higher. Over 8 eV ε₁ often grazes zero, so the plasmon can be many eV wide, and another zero could have counted. Its energy hasn't been tested against measurement."], "structure": {"cell": {"a": 3.703, "c": 11.86}, "sites": [["La", "1a", 0, 0, 0], ["La", "2g", 0, 0, 0.3262], ["Ag", "1d", 0.5, 0.5, 0.5], ["Ga", "2h", 0.5, 0.5, 0.1705]], "relaxed_in": "r²SCAN", "starting_structure": "a calculated one from the Alexandria database"}, "values": {"unscreened_plasma_energy_of_free_electrons_eV": 3.35, "least_unscreened_plasma_energy_over_polarisations_eV": 3.05, "polarisation_of_plasmon_and_onset": "across c", "lowest_plasmon_eV": 11.11, "interband_onset_eV": null, "reflectance_percent": {"450 nm": 57, "550 nm": 62, "633 nm": 62, "650 nm": 62}, "permittivity_at_633_nm": {"ε1": -6.5, "ε2": 21}, "interband_ε2": {"0.5 eV": 27, "0.75 eV": 33, "1 eV": 41, "1.25 eV": 43, "1.5 eV": 39, "2 eV": 21, "3 eV": 9.5, "5 eV": 6.9}, "plasmonic_quality_−ε1/ε2_at_633_nm": 0.3, "colour_CIELAB": {"L*": 83, "a*": -3, "b*": 4, "C*": 5}, "sunlight_absorbed_by_an_opaque_piece_percent": 38, "daylight_through_a_10_nm_film_percent": 23, "width_of_hyperbolic_range_eV": 0.0, "absorption_of_a_small_sphere_in_water_um2_per_um3": {"400 to 700 nm": 19, "700 to 1350 nm": 3.7}, "mean_interband_ε2_from_800_to_2500_nm": 38}, "ground_state": {"method": "r²SCAN", "program": "dft", "energy_above_hull_meV_per_atom": 45, "magnetic_order": "none"}, "notes_on_the_results": {"notes": ["The free electrons' plasma energy is 3.35 eV (3.5 across c and 3.0 along c). The plasmon is given for light polarised across c, where the crystal conducts best. That polarisation's ε₁ first rises through zero at 0.55 eV, but with an ε₂ of 31 that is too damped to count as a plasmon. The lowest zero that is sharp, or has little loss, is the plasmon at 11.11 eV.", "Up to 8 eV, the mean ε₂ of the transitions between bands has local peaks of 44 at 1.3 eV and 6.9 at 5.0 eV. For light polarised across c, the ε₂ of the transitions between bands is already over 1 at 0.3 eV, the lowest energy that is looked at, so no onset is given. A clear window, in which it stays under 1 just above the plasmon, is looked for only where the plasmon lies under 5 eV.", "Between 0.5 and 5 eV, a small sphere of it in water absorbs with its most prominent peak at 4.26 eV, where its cross-section for each volume is 76 μm² per μm³ and ε is −2.0 + 4.8i for the polarisation that absorbs most. The sphere's plasmon needs ε₁ near −3.5 and a small ε₂.", "From 4.55 eV to 4.95 eV, ε₁ is negative for one polarisation and positive for another. But to count as hyperbolic it has to be larger in size than ε₂ in both, and no such range is 0.05 eV wide. Within that stretch it comes nearest at 4.72 eV, where ε is −0.97 + 6.1i across c and 0.82 + 5.5i along c."]}, "run_times": {"this_property": ["r²SCAN single point with independent-particle optics (6 atoms, 392 k-points, 122 bands, k·p interpolation between the k-points): 74 s on 4 vCPUs (AMD EPYC)."]}}